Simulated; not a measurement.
{"material": "amorphous Zr₃₆Ta₃₃Si₃₁ oxide", "family": "amorphous high-κ oxides", "design": {"base": "Zr", "second": "Si", "second_percent": 31, "third": "Ta", "third_percent": 33, "fourth": null, "fourth_percent": 0, "nitrogen": 0}, "nominal_atomic_percent": {"O": 68.4, "Si": 9.79, "Ta": 10.43, "Zr": 11.37}, "method": "One cell of this glass, which learned potentials quenched from the melt and DFT then relaxed. One cell's values scatter about the glass's. Springs kept the hot anions from pairing. So fast a quench leaves more disorder than a real glass has, and the composition may really crystallise or unmix. VASP then calculated the cells in r²SCAN+rVV10 at one k-point, without spin. A cell counts as relaxed if no force is over 0.15 eV/Å. A learned potential proposes how the ions follow a strain or a field, and directions in which it slides are pinned. That can leave one cell's modulus a fifth too high. The moduli are Voigt's averages, an upper bound. Neighbours are counted within 1.32 times the cation's usual distance to its three nearest anions, and their means are over the cations. The mean bond length averages each kind of bond's median. The formation energy is from the elements' crystals and molecules, whose runs had their own cutoff and k-meshes, with no correction. The electrons' responses are plain r²SCAN's. The spectrum is of independent electrons on a finer mesh, with the empty bands raised by HSE06's shift. Tauc's line is fitted where α is 30,000 to 200,000 per cm, and no gap is given where it ends well below the cells' lowest transitions. The index is at 633 nm, from ε∞ in a finite field, with that spectrum's dispersion.", "check_against_measurements": {"summary": "Against measurements on dense films and bulk glasses of oxides and oxynitrides, this method's mean error, and its root-mean-square error in a change, were: density 1% low and 5% (45 cases); Young's modulus 18% low and 21% (29 cases); index 1% high and 3% (34 cases); dielectric constant κ 3% low and 37% (76 cases); Tauc gap 13% low and 23% (31 cases, and 1 with no value). Over amorphous materials of all sorts, they were 1% high and 2% for 50 bond lengths, and 1% high and 13% for 53 coordination numbers. No formation energy or thermal conductivity was compared.", "properties": {"density": {"bar": "met", "least_change_taken_as_resolved": "12%"}, "Young's modulus": {"bar": "missed, with an error in a change of 21% (23% among films), against a bar of 11% and 64% for predicting no change", "least_change_taken_as_resolved": "26%"}, "refractive index": {"bar": "missed, with an error in a change of 4.1% among films, against a bar of 3.5% and 19% for predicting no change", "least_change_taken_as_resolved": "7%"}, "dielectric constant κ": {"bar": "missed, with an error in a change of 37% (45% among films), against a bar of 15% and 90% for predicting no change", "least_change_taken_as_resolved": "57%"}, "Tauc gap": {"bar": "missed, with an error in a change of 23%, against a bar of 9% and 39% for predicting no change", "least_change_taken_as_resolved": "26%"}, "mean bond length": {"bar": "missed, with an error in a change of 2.7% among films, against a bar of 2% and 22% for predicting no change", "least_change_taken_as_resolved": "4%"}, "mean coordination number": {"bar": "missed, with an error in a change of 13% (15% among films), against a bar of 10% and 69% for predicting no change", "least_change_taken_as_resolved": "17%"}}}, "known_limit": "In the comparison with measurements, five of nine films with much La or Zr had a calculated κ of 1.6 to 1.8 times the measured one, though two of LaLuO₃ had a third too little. So a rise in κ that comes from adding either may not be real.", "atoms_in_the_cell": {"O": 70, "Si": 9, "Ta": 12, "Zr": 11}, "density_g_per_cm3": 5.05, "youngs_modulus_gpa": 81.336, "mean_coordination": 5.25, "mean_bond_length_angstrom": 1.945, "formation_energy_ev_per_atom": -3.195, "bulk_modulus_gpa": 59.337, "shear_modulus_gpa": 31.983, "failures": [], "structure_from_the_learned_potential": {"cubic_cell_side_angstrom": 11.452, "positions_angstrom": {"O": [[7.955, 1.173, 0.47], [4.28, 2.842, 5.294], [6.728, 8.052, 9.897], [3.929, 6.852, 2.268], [0.621, 7.746, 2.784], [5.503, 6.58, 0.37], [1.399, 5.05, 0.948], [10.55, 10.474, 8.092], [3.776, 10.433, 8.756], [0.21, 10.492, 5.495], [5.292, 2.872, 1.878], [6.874, 9.263, 4.271], [2.968, 8.042, 5.315], [5.688, 8.956, 1.979], [10.49, 0.511, 0.955], [8.035, 9.645, 8.201], [8.367, 3.549, 10.363], [2.139, 1.877, 3.311], [4.264, 7.785, 8.23], [6.436, 11.168, 9.905], [3.253, 10.02, 1.604], [0.85, 10.38, 11.339], [2.773, 11.057, 6.594], [7.966, 5.975, 10.567], [1.576, 3.081, 10.597], [6.801, 2.604, 8.291], [7.415, 7.216, 5.923], [11.414, 1.03, 10.049], [7.191, 4.729, 1.438], [10.208, 1.057, 3.412], [6.046, 4.237, 3.86], [4.47, 8.945, 10.744], [6.347, 4.614, 6.817], [0.32, 2.971, 8.357], [5.835, 5.579, 9.338], [10.848, 5.058, 6.189], [1.276, 10.774, 2.748], [10.21, 1.61, 6.017], [2.207, 7.882, 0.828], [3.38, 4.491, 2.796], [4.521, 5.955, 5.372], [6.304, 6.738, 3.403], [9.664, 10.502, 10.41], [3.373, 1.327, 0.879], [2.24, 1.221, 8.766], [5.348, 2.2, 10.742], [9.793, 6.155, 1.33], [3.748, 3.994, 0.248], [4.594, 1.213, 7.639], [8.287, 5.004, 5.06], [6.666, 1.965, 5.721], [8.813, 5.977, 7.781], [4.028, 3.885, 7.996], [4.556, 0.551, 3.416], [1.987, 5.657, 4.459], [8.557, 11.068, 5.783], [2.522, 5.569, 10.056], [5.615, 9.604, 6.93], [8.123, 8.117, 2.197], [2.517, 5.98, 7.007], [8.604, 0.713, 8.656], [1.484, 8.678, 7.642], [9.108, 3.388, 7.42], [9.895, 6.946, 4.187], [9.664, 3.319, 1.384], [10.064, 8.126, 6.514], [10.677, 9.005, 1.211], [1.116, 3.085, 5.636], [9.808, 9.63, 3.634], [7.679, 1.586, 3.071]], "Si": [[4.434, 2.529, 0.539], [10.971, 11.273, 11.042], [2.246, 4.439, 11.169], [6.444, 6.616, 10.481], [6.736, 8.296, 3.003], [1.061, 2.044, 9.478], [2.956, 6.44, 5.532], [9.112, 10.622, 8.896], [3.291, 0.301, 7.96]], "Ta": [[9.174, 1.584, 1.816], [11.039, 3.224, 6.675], [11.401, 9.328, 6.932], [10.088, 11.118, 4.598], [6.437, 5.64, 5.162], [8.701, 4.778, 0.511], [5.21, 2.874, 7.045], [4.179, 8.435, 0.977], [2.961, 0.398, 2.476], [9.403, 6.244, 5.945], [9.948, 7.74, 2.469], [1.083, 9.339, 1.502]], "Zr": [[2.626, 3.477, 4.37], [7.11, 1.519, 10.169], [5.682, 9.543, 9.15], [2.02, 6.267, 2.382], [5.937, 2.104, 3.739], [3.762, 5.863, 8.565], [7.73, 4.61, 8.652], [7.385, 9.257, 6.188], [5.213, 5.181, 2.124], [8.304, 1.636, 6.853], [3.424, 9.138, 6.951]]}}, "structure_relaxed_by_dft": {"cubic_cell_side_angstrom": 11.435, "positions_angstrom": {"O": [[7.954, 1.175, 0.472], [4.262, 2.824, 5.286], [6.742, 8.054, 9.902], [3.921, 6.833, 2.274], [0.617, 7.76, 2.779], [5.495, 6.577, 0.375], [1.383, 5.04, 0.951], [10.551, 10.453, 8.101], [3.768, 10.4, 8.752], [0.213, 10.478, 5.495], [5.285, 2.864, 1.871], [6.874, 9.255, 4.271], [2.973, 8.037, 5.284], [5.656, 8.946, 1.987], [10.481, 0.477, 0.991], [8.02, 9.634, 8.197], [8.373, 3.532, 10.339], [2.137, 1.889, 3.258], [4.287, 7.779, 8.205], [6.419, 11.16, 9.897], [3.239, 9.996, 1.58], [0.853, 10.356, 11.309], [2.773, 11.048, 6.592], [7.954, 5.956, 10.547], [1.572, 3.066, 10.606], [6.802, 2.591, 8.268], [7.389, 7.199, 5.915], [11.372, 1.032, 10.054], [7.181, 4.719, 1.426], [10.233, 1.105, 3.427], [6.029, 4.223, 3.851], [4.463, 8.909, 10.709], [6.34, 4.603, 6.813], [0.338, 2.964, 8.352], [5.821, 5.585, 9.322], [10.839, 5.073, 6.197], [1.277, 10.754, 2.755], [10.197, 1.603, 6.015], [2.207, 7.843, 0.822], [3.372, 4.489, 2.801], [4.501, 5.926, 5.362], [6.291, 6.732, 3.406], [9.635, 10.476, 10.411], [3.371, 1.319, 0.847], [2.234, 1.2, 8.788], [5.35, 2.232, 10.706], [9.784, 6.156, 1.327], [3.742, 4.001, 0.263], [4.594, 1.205, 7.653], [8.274, 4.987, 5.045], [6.652, 1.978, 5.708], [8.793, 5.979, 7.77], [4.012, 3.889, 7.974], [4.548, 0.543, 3.404], [1.962, 5.659, 4.452], [8.542, 11.065, 5.788], [2.513, 5.562, 10.037], [5.618, 9.6, 6.916], [8.098, 8.122, 2.178], [2.498, 5.988, 6.998], [8.603, 0.71, 8.646], [1.495, 8.646, 7.619], [9.103, 3.386, 7.408], [9.878, 6.948, 4.173], [9.666, 3.314, 1.392], [10.006, 8.137, 6.502], [10.659, 8.991, 1.181], [1.09, 3.08, 5.604], [9.791, 9.646, 3.614], [7.674, 1.55, 3.085]], "Si": [[4.431, 2.527, 0.528], [10.946, 11.244, 11.042], [2.238, 4.435, 11.155], [6.44, 6.613, 10.469], [6.718, 8.293, 2.999], [1.053, 2.033, 9.485], [2.942, 6.435, 5.518], [9.108, 10.6, 8.889], [3.288, 0.296, 7.972]], "Ta": [[9.17, 1.579, 1.83], [11.02, 3.226, 6.679], [11.386, 9.304, 6.926], [10.086, 11.13, 4.599], [6.426, 5.629, 5.152], [8.702, 4.766, 0.501], [5.2, 2.865, 7.029], [4.17, 8.397, 0.962], [2.956, 0.391, 2.453], [9.388, 6.244, 5.927], [9.923, 7.75, 2.446], [1.095, 9.322, 1.497]], "Zr": [[2.607, 3.458, 4.358], [7.113, 1.519, 10.157], [5.681, 9.526, 9.134], [2.01, 6.25, 2.386], [5.925, 2.088, 3.731], [3.758, 5.858, 8.544], [7.718, 4.611, 8.632], [7.392, 9.245, 6.185], [5.21, 5.162, 2.116], [8.287, 1.628, 6.84], [3.426, 9.126, 6.929]]}}, "run_times": ["melt and quench on the learned potential PET-MAD-S 1.6 (with VASP's single points, to correct its pressure), 6 runs (98 to 102 atoms): 5,933 to 6,656 s each on 4 vCPUs (AMD EPYC, Intel Xeon).", "r²SCAN+rVV10 relaxation in VASP, 6 runs (98 to 102 atoms): 404 to 1,413 s each on 16 vCPUs (AMD EPYC, Intel Xeon).", "r²SCAN response to a field in VASP, 4 runs (98 atoms): 2,611 to 3,160 s each on 16 vCPUs (AMD EPYC).", "r²SCAN+rVV10 force constants in VASP, 4 runs (98 atoms): 456 to 921 s each on 16 vCPUs (AMD EPYC).", "r²SCAN+rVV10 elastic constants in VASP, 5 runs (98 to 102 atoms): 624 to 1,591 s each on 16 vCPUs (AMD EPYC, Intel Xeon).", "HSE06 levels in VASP, 4 runs (98 atoms): 310 to 538 s each on 16 vCPUs (AMD EPYC).", "r²SCAN optical spectrum in VASP, 4 runs (98 atoms): 636 to 972 s each on 16 vCPUs (AMD EPYC, Intel Xeon).", "r²SCAN+rVV10 elastic constants in VASP, with no result: 1,078 s on 16 vCPUs (AMD EPYC)."]}